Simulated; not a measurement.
{"material": "perovskite BaZrO₃ with 1 Ca for Zr and 1 O vacancy in 8 formula units, in the lowest arrangement found, stress-free", "wanted": "its permittivity, soft modes and gap, as a capacitor's dielectric", "series": ["perovskite BaMO₃ with 1 Ca for M and 1 O vacancy in 8 formula units, in the lowest arrangement found, stress-free: M changes", "perovskite BaZrO₃ with 1 M for Zr and 1 O vacancy in 8 formula units, in the lowest arrangement found, stress-free: M changes", "perovskite AZrO₃ with 1 Ca for Zr and 1 O vacancy in 8 formula units, in the lowest arrangement found, stress-free: A changes"], "method": "Plane-wave PAW DFT in VASP 6.6.1 (a patched build, r10), at 0 K and without spin, in a neutral periodic cell, Ba₈Zr₇CaO₂₃. It has a cutoff of 600 eV, mostly the GW potentials, a correction for Pulay stress, and 8 k-points, moved a quarter of a step off Γ. The learned potential PET-MAD relaxed all 3 distinct arrangements of the added and missing atoms. It then searched for distortions from 40 shaken starts, and PBEsol relaxed its lowest 2 minima and went on from the lowest. Each functional relaxed the atoms and the lattice itself, and went on downhill wherever a vibration at Γ was unstable, alone or with a strain, whose stiffness was taken from the learned potential. So only distortions with this cell's period were tried. Force constants are by central differences: along all 114 directions in PBEsol, and along the soft and polar ones (25 in r²SCAN+rVV10 and 23 in the LDA) in the others, with PBEsol's between the rest. Optical permittivities and Born charges are by perturbation theory, which VASP doesn't have for meta-GGAs. So each permittivity that is labelled r²SCAN+rVV10 has that functional's structure and forces, but PBEsol's optical part and Born charges on that structure. For fields of 1 MV/cm, the atoms are relaxed at fixed strain under the field's forces on their zero-field Born charges, with the symmetry that the field leaves. Gaps are on a finer mesh through Γ. A hybrid's is for the r²SCAN+rVV10 structure, as PBEsol's gap there plus the hybrid's change from it on a coarse mesh. The dielectric-dependent hybrid is PBE0 with its share of exact exchange set to 1 over PBEsol's mean optical permittivity there.", "definitions": "Permittivities are relative and at fixed strain, for one domain with classical ions at 0 K, and have no part from moving walls, hopping defects or carriers. a, b and c are the conventional axes of the ideal perovskite structure, as this cell deforms them. Where it shears them, values along a, b and c are along the three perpendicular directions that lie nearest to them. A mean is a third of the trace. A numerical range is for every force constant being 0.1 eV/Å² stiffer or softer, and a permittivity is given as over a value where a direction that carries a dipole is too flat to resolve. The permittivity between two fields is the change in electric displacement over the change in field, each applied to the relaxed cell. An axis's soft mode is the lowest transverse vibration that gives at least a tenth of the ions' permittivity along it, or else the one that gives most. Where several give about a tenth, a slight change in the forces can change which that is. A negative frequency is an imaginary one. A polar distortion is one that allows a polarisation which the ions on their ideal sites wouldn't, and may be only a dopant's off-centring. Shifts are from the nearest ideal sites, less the anions' mean shift. Their polarisation has no part from the electrons, and includes that of the atoms that move around a dopant or vacancy, which isn't ferroelectricity. Space groups hold within 0.012 Å, and coordinations are Hoppe's effective ones. A cell's framework is the bonds of the cations on Zr's sites, up to 1.3 times each one's mean length. The cell counts as its phase while it keeps most of the ideal framework's bonds, gains few others, and keeps roughly its shape, so it may be tilted, distorted, or rebuilt around a dopant.", "known_errors": ["Against measurements, where the first method is judged by marks that were set beforehand. In these checks alone, a cell with any polar distortion counts as having a 1/ε of 0, since none of the measured crystals is ferroelectric.", "1/ε of zirconates, hafnates, scandates and like perovskites at room temperature, in r²SCAN+rVV10, PBEsol and the LDA: 22 values are off by a mean 10%, 13% and 11%, or with signs −2.5%, −8% and −2.3% (mark 20%). That passes.", "1/ε between undoped oxides or their axes, in r²SCAN+rVV10, PBEsol and the LDA: 20 changes are off by 23%, 24% and 26% of their mean size (mark 50%); the sign is right in 20, 20 and 20 of 20 (mark 80%). That passes. Scored again afterwards, with each polar cell's own permittivity: 20 changes are off by 24%, 26% and 26% of their mean size; the sign is right in 20, 19 and 20 of 20.", "1/ε with doping or alloying, in rutile, perovskites and MgO, where Al in rutile has only a sign, in r²SCAN+rVV10, PBEsol and the LDA: 7 changes are off by 132%, 122% and 136% of their mean size (mark 50%); the sign is right in 8, 5 and 7 of 10 (mark 80%). That misses. Scored again afterwards, with each polar cell's own permittivity: 7 changes are off by 62%, 72% and 63% of their mean size; the sign is right in 8, 6 and 7 of 10.", "The permittivity in a field has no check against measurements for such oxides.", "Undoped oxides' soft modes at room temperature, in r²SCAN+rVV10, PBEsol and the LDA: 11 values are off by a mean 17%, 27% and 15%, or with signs −14%, −27% and −9% (mark 15%). That misses.", "Undoped oxides' lattice constants at room temperature, in r²SCAN+rVV10, PBEsol and the LDA: 12 values are off by a mean 0.2%, 0.3% and 1.2%, or with signs −0.2%, −0.3% and −1.2% (mark 0.5%). That passes.", "Undoped oxides' optical permittivity, which for the first method is PBEsol's on its structure, in r²SCAN+rVV10, PBEsol and the LDA: 7 values are off by a mean 15%, 16% and 15%, or with signs 15%, 16% and 15% (mark 10%). That misses.", "Undoped oxides' gaps, mostly optical ones, in HSE06, the dielectric-dependent hybrid, r²SCAN+rVV10, PBEsol and the LDA: 18 values are off by a mean 8%, 6%, 29%, 42% and 40%, or with signs −2.6%, 3.0%, −29%, −42% and −40% (mark 10%); 11 changes are off by 38%, 20%, 38%, 48% and 43% of their mean size (mark 50%); the sign is right in 10, 11, 10, 9 and 10 of 11 (mark 80%). That passes.", "A ferroelectric cell's permittivity is that of one frozen domain. So a dopant or strain that makes it more polar can lower it here, and yet raise it at room temperature, by bringing the Curie point nearer. No such permittivity has a check against measurements.", "A finer k-mesh moved a soft mode's force constant by up to 0.1 eV/Å² in rutile, anatase and SrTiO₃, which is about 3% of a permittivity of 100, and 30% of one of 1,000. Equivalent axes can differ by as much. Four cases were repeated whole on finer meshes, which moved their gaps by under 1%.", "In the first 63 repeats in Quantum ESPRESSO, with other potentials, PBEsol's 1/ε differed by a median 3%. Soft crystals differed more: KTaO₃'s permittivity was about 330 here and 2,500 there, and BaO's 109 and 75.", "A doped cell is one arrangement, and not an average over them. So the arrangement, and the cell's shape, can decide the sign of a change, and of a trend with the share.", "The learned potential slightly favours polar forms. Of the first 135 cells that were searched again from another seed, two ended lower, by 1 and 4 meV per formula unit. "], "doubts": ["Some of these results are doubtful; see the notes after them."], "static_permittivity_along_a_b_c": {"r²SCAN+rVV10": [40.1, 44.3, 41.0], "PBEsol": [44.0, 49.4, 41.1]}, "mean_static_permittivity": {"r²SCAN+rVV10": 41.8, "PBEsol": 44.8}, "optical_permittivity_along_a_b_c": {"PBEsol on the r²SCAN+rVV10 structure": [4.73, 4.75, 4.77], "PBEsol": [4.72, 4.75, 4.8]}, "along b (the most polarisable axis in PBEsol)": {"static_permittivity's_numerical_range": {"r²SCAN+rVV10": [42.3, 46.7], "PBEsol": [47.0, 52.3]}, "permittivity_between_fields_of_±1_MV_per_cm": {"r²SCAN+rVV10": 44.1, "PBEsol": 50.0}, "polarisation_gained_in_each_field_uC_per_cm2": {"r²SCAN+rVV10": [3.88, 3.75], "PBEsol": [4.4, 4.27]}, "energy_stored_in_each_field_J_per_cm3": {"r²SCAN+rVV10": [1.93, 1.87], "PBEsol": [2.21, 2.13]}}, "its_share_of_the_ions'_permittivity": {"r²SCAN+rVV10": [0.14, 0.18, 0.2], "PBEsol": [0.12, 0.18, 0.21]}, "the_cell's_lowest_and_highest_optical_vibration_per_cm": {"PBEsol": [40, 794]}, "gap_eV": {"r²SCAN+rVV10": 2.98, "PBEsol": 2.77, "HSE06": 4.15, "dielectric-dependent hybrid": 4.54}, "dielectric-dependent_hybrid's_share_of_exact_exchange": 0.21, "space_group": {"r²SCAN+rVV10": "Pm, with a polar distortion", "PBEsol": "Pm, with a polar distortion", "LDA": "Pm, with a polar distortion"}, "a_b_c_A": {"r²SCAN+rVV10": [4.212, 4.192, 4.221], "PBEsol": [4.191, 4.179, 4.209]}, "angles_deg": {"r²SCAN+rVV10": [90.0, 90.0, 89.9], "PBEsol": [90.0, 90.0, 89.8]}, "volume_per_formula_unit_A3": {"r²SCAN+rVV10": 74.54, "PBEsol": 73.71}, "mean_polar_shift_of_Zr_along_a_b_c_A": {"r²SCAN+rVV10": [-0.008, 0.014, 0.0], "PBEsol": [-0.01, 0.015, 0.0]}, "polarisation_of_the_ions'_shifts_by_formal_charges_uC_per_cm2": {"r²SCAN+rVV10": 1.8, "PBEsol": 1.9}, "mean_angle_at_the_anions_that_join_octahedra_deg": {"r²SCAN+rVV10": 171.6, "PBEsol": 168.7}, "what_explains_them_in_r²SCAN+rVV10": {"by_element": {"Ba": {"mean_bond_A": 2.944, "shortest_bond_A": 2.732, "coordination": 10.9, "largest_shift_A": 0.09, "mean_PBEsol_born_charge_along_a_b_c_e": [2.65, 2.8, 2.71]}, "Zr": {"mean_bond_A": 2.092, "shortest_bond_A": 1.891, "coordination": 5.8, "largest_shift_A": 0.14, "mean_PBEsol_born_charge_along_a_b_c_e": [5.79, 5.6, 5.79]}, "Ca": {"mean_bond_A": 2.2, "shortest_bond_A": 2.166, "coordination": 5.0, "largest_shift_A": 0.03, "mean_PBEsol_born_charge_along_a_b_c_e": [3.04, 2.16, 3.05]}, "O": {"largest_shift_A": 0.4, "mean_PBEsol_born_charge_along_a_b_c_e": [-2.82, -2.77, -2.84]}}, "framework's_bonds": {"ideal": 46, "lost": 0, "new": 0}, "cations_on_the_sites_beside_each_anion_vacancy": ["Ca Zr"], "valence_edge": {"over_the_mean_potential_at_the_oxygen_cores_eV": 121.92, "elements'_shares": {"O": 0.93}}, "conduction_edge": {"over_the_mean_potential_at_the_oxygen_cores_eV": 124.9, "elements'_shares": {"O": 0.32, "Zr": 0.24, "Ba": 0.23, "Ca": 0.21}}}, "changes": {"from": "perovskite BaZrO₃, stress-free", "1000 over the mean static permittivity": {"r²SCAN+rVV10": 3.3, "PBEsol": 4.3, "methods_agree_on_the_sign": "yes"}, "the permittivity between fields of ±1 MV/cm along the most polarisable axis": {"r²SCAN+rVV10": -4.3, "PBEsol": -6.2, "methods_agree_on_the_sign": "yes"}, "the gap, in eV": {"r²SCAN+rVV10": -0.76, "PBEsol": -0.48, "HSE06": -0.6, "dielectric-dependent hybrid": -0.53, "methods_agree_on_the_sign": "yes"}}, "a_further_search": "A search three times as long as the first, from another seed, ended no more than 0.5 meV per formula unit lower in PBEsol.", "r²SCAN+rVV10_structure": {"cell_A": [[8.424, 0.009, 0.0], [0.009, 8.385, 0.0], [0.0, 0.0, 8.442]], "fractional_positions": {"Ba": "0.9930 0.9948 0.0070; 0.9930 0.9948 0.4930; 0.9968 0.5085 0.9999; 0.9968 0.5085 0.5001; 0.5029 0.9946 0.0063; 0.5029 0.9946 0.4937; 0.5033 0.5048 0.0043; 0.5033 0.5048 0.4957", "Zr": "0.2490 0.2453 0.2500; 0.2539 0.2661 0.7500; 0.2489 0.7513 0.2500; 0.7497 0.2519 0.2500; 0.7489 0.2449 0.7500; 0.7490 0.7483 0.2500; 0.7467 0.7511 0.7500", "Ca": "0.2513 0.7466 0.7500", "O": "0.2488 0.2297 0.9948; 0.9995 0.2372 0.2500; 0.2657 0.0038 0.2500; 0.2488 0.2297 0.5052; 0.0051 0.2524 0.7500; 0.2448 0.7758 0.0097; 0.9961 0.7599 0.2500; 0.2361 0.4979 0.2500; 0.2448 0.7758 0.4903; 0.9884 0.7374 0.7500; 0.2804 0.4899 0.7500; 0.7485 0.2533 0.0000; 0.4997 0.2676 0.2500; 0.7403 0.0000 0.2500; 0.7485 0.2533 0.5000; 0.4953 0.2086 0.7500; 0.7753 0.0022 0.7500; 0.7472 0.7452 0.0023; 0.5009 0.7326 0.2500; 0.7648 0.4994 0.2500; 0.7472 0.7452 0.4977; 0.5088 0.7959 0.7500; 0.7252 0.4964 0.7500"}}, "notes_on_the_results": {"doubts": ["In r²SCAN+rVV10, PBEsol and the LDA the cell is polar, so its permittivity may be a frozen ferroelectric's, and far from that at room temperature."]}, "run_times": ["a search with the learned potential PET-MAD, 2 runs (39 atoms): 275 to 387 s each on 16 vCPUs (AMD EPYC).", "PBEsol relaxation in VASP, 4 runs (39 atoms): 399 to 839 s each on 32 vCPUs (AMD EPYC, Intel Xeon).", "PBEsol forces on displaced atoms in VASP, 8 runs (39 atoms): 1,895 to 2,288 s each on 32 vCPUs (AMD EPYC).", "r²SCAN+rVV10 relaxation in VASP, 2 runs (39 atoms): 1,246 to 1,537 s each on 32 vCPUs (Intel Xeon).", "PBEsol permittivity and Born charges by perturbation theory in VASP, 2 runs (39 atoms): 967 to 2,464 s each on 32 vCPUs (AMD EPYC, Intel Xeon).", "r²SCAN+rVV10 forces on displaced atoms in VASP, 7 runs (39 atoms): 819 to 2,178 s each on 32 vCPUs (AMD EPYC, Intel Xeon).", "r²SCAN+rVV10 relaxation under constant forces in VASP, 2 runs (39 atoms): 1,245 to 1,582 s each on 32 vCPUs (AMD EPYC).", "r²SCAN+rVV10 levels on a fine mesh in VASP (39 atoms): 858 s on 32 vCPUs (AMD EPYC).", "PBEsol relaxation under constant forces in VASP, 2 runs (39 atoms): 346 to 457 s each on 32 vCPUs (AMD EPYC, Intel Xeon).", "PBEsol levels on a fine mesh in VASP, 2 runs (39 atoms): 791 to 824 s each on 32 vCPUs (AMD EPYC, Intel Xeon).", "LDA relaxation in VASP (39 atoms): 505 s on 32 vCPUs (AMD EPYC).", "LDA forces on displaced atoms in VASP, 3 runs (39 atoms): 222 to 1,765 s each on 32 vCPUs (AMD EPYC, Intel Xeon).", "LDA permittivity and Born charges by perturbation theory in VASP (39 atoms): 1,118 s on 32 vCPUs (AMD EPYC).", "LDA relaxation under constant forces in VASP, 2 runs (39 atoms): 302 to 447 s each on 32 vCPUs (AMD EPYC, Intel Xeon).", "LDA levels on a fine mesh in VASP (39 atoms): 353 s on 32 vCPUs (Intel Xeon).", "HSE06 single point in VASP (39 atoms): 822 s on 32 vCPUs (AMD EPYC).", "dielectric-dependent hybrid single point in VASP (39 atoms): 1,040 s on 32 vCPUs (Intel Xeon)."]}